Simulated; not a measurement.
{"step": "O2* → 2 O*", "face": "Ir(211)", "about": "Part of a network of reactions for the thermal atomic layer deposition of Ir on itself. The slab was cut from the crystal at rev-vdW-DF2's lattice (a = 3.859 Å), and is 8.5 Å thick, with its lowest 50% of atoms held. It has (111) terraces three atoms wide, between (100) steps. In rev-vdW-DF2's tests of this slab with Cl, CO and an adatom, a finer k-mesh than the energies' moved an energy of adsorption by up to 0.008 eV (0.4%), a wider cell (where the site was the same) by 0.009 eV (0.5%), and more held layers by 0.02 eV (1.2%), where the percentages are of those energies' mean size.", "method": "Plane-wave PAW DFT in our DFT code. rev-vdW-DF2 made the structures and vibrations, from starts that learned potentials proposed, and r²SCAN+rVV10, optB88-vdW and RPBE are single points on those structures. optB88-vdW is close kin to rev-vdW-DF2, so their agreement shows little, and RPBE has no dispersion, so it binds large fragments too weakly. A star marks what is adsorbed. Each fragment is alone in its cell on a clean face, where a film that grows is crowded and rough. Energies are electronic, with no zero-point energy unless they say so. The slab is Ir72, with its lowest 36 atoms held, in a cell of 1.09 nm² by 22.5 Å, with a dipole correction. Its k-mesh is 2×2 shifted for structures and 3×3 shifted for energies, which are extrapolated from a Gaussian smearing of 0.2 eV. Each energy had a search for lower electronic states. rev-vdW-DF2's also tested for a magnet, and the other methods have spin only where it found one. Wavenumbers are with the slab held still, so by the reduced mass the stretch of a bond to one of its atoms is too low, by up to about half where that atom is much the lighter. Reactants and products are each at their lowest found, and apart, from runs that aren't among those timed here. For a metal complex that any cycle doses, a whole silane, H2, O2, O3 and N2O, that is only among the forms in which it lands from the gas. Free molecules and solids were relaxed in rev-vdW-DF2 too, in cells and meshes of their own, and each method has one cutoff for them and the slab. Atoms count as bonded within 1.22 times the sum of their covalent radii plus 0.1 Å, and hollows of different stacking aren't told apart.", "search": "The learned potential PET-MAD began 18 scans and 40 guesses with the bonds half made, and refined the lowest, which it also tried at 24 other places. Another learned potential climbed from 32 copies of the lowest tops. DFT tried 1 of the lowest paths, and a lower one may exist. Moves between sites and conformers are taken to be faster than the step. One calculator jumped between all these structures, which is the likely cause of any warning on its trajectory's energy.", "known_errors": ["Against 15 barriers of small molecules on Ru, Rh, Ir and NiAl, derived from measurements (three are those of functionals that match molecular beams, one of them RPBE), the mean absolute error was 0.41 eV (46% of the mean size) in rev-vdW-DF2, 0.50 (55%) in r²SCAN+rVV10, 0.35 (39%) in optB88-vdW and 0.16 (18%) in RPBE. On average rev-vdW-DF2 put the 7 from the gas 0.56 eV (77%) too low, the 5 splittings on the surface 0.29 eV (31%) too low and the 3 recombinations 0.28 eV (22%) too high. In rev-vdW-DF2, 29 differences between them of over 0.2 eV (0.87 on average) were 58% off, and 86% had the right sign. So rev-vdW-DF2 missed our pass mark (0.2 eV and 25%, with differences under 50% off and 85% right in sign). RPBE met it. Trends between faces are barely tested. No measured case had a halogen, a precursor or a large ligand, or was on Mo or a silicide.", "A random 162 steps were searched again on PET-MAD alone, about three times as hard and from another seed. In rev-vdW-DF2 its top was over 0.1 eV lower (about 14% of a typical barrier) in 24, and that much higher in 11. Only 10 of the lower ones were converged saddles that lead to the products, and those were at most 0.5 eV lower.", "As a test of the program alone, VASP made r²SCAN+rVV10 single points on the same structures for 1099 steps of smaller fragments without spin. Its barriers differed from our DFT code's by a mean 0.004 eV (0.6% of their mean size), and by at most 0.03."], "outcome": "The top is a saddle that was converged on DFT's forces, with a negative curvature along its mode. DFT relaxations from its two sides gave the structures before and after it. Those could stop at 0.05 eV/Å, so either may be a shelf and no true minimum.", "top_above_the_reactants_eV": {"rev-vdW-DF2": 0.01, "r²SCAN+rVV10": 0.04, "optB88-vdW": -0.01, "RPBE": 0.0, "range": "0.05 eV, of values near zero (0.05 eV without RPBE)"}, "top_above_the_free_molecule_eV": {"rev-vdW-DF2": -2.56, "r²SCAN+rVV10": -2.49, "optB88-vdW": -2.58, "RPBE": -1.97, "range": "0.61 eV, 25% of their mean size (0.09 eV without RPBE)", "signs": "agree"}, "reaction_energy_eV": {"rev-vdW-DF2": -2.69, "r²SCAN+rVV10": -2.9, "optB88-vdW": -2.71, "RPBE": -2.59, "range": "0.31 eV, 11% of their mean size (0.21 eV without RPBE)", "signs": "agree"}, "rates": {"about": "By transition-state theory, at kT/h over the highest in free energy of the top and the two sides, with no tunnelling, diffusion or count of equivalent paths. Where two fragments meet, a constant is per site, and is to be multiplied by both coverages. The adsorbate's atoms vibrate harmonically on a rigid slab, with imaginary modes and those under 50 cm⁻¹ raised to that, which understates the entropy of what is loosely bound.", "°C": [200, 300, 400], "forward": {"rev-vdW-DF2_zero_point_change_to_the_top_eV": -0.03, "rev-vdW-DF2_prefactor_over_the_top_at_300_°C_per_s": "7.5e+12", "log10_rate_constant_per_s": {"rev-vdW-DF2": [13.0, 13.0, 13.0], "r²SCAN+rVV10": [12.7, 12.8, 12.8], "optB88-vdW": [13.0, 13.1, 13.1], "RPBE": [13.0, 13.1, 13.1], "range": [0.3, 0.3, 0.3], "range_without_RPBE": [0.3, 0.3, 0.3]}}, "backward": {"rev-vdW-DF2_zero_point_change_to_the_top_eV": -0.03, "rev-vdW-DF2_prefactor_over_the_top_at_300_°C_per_s": "1.1e+13", "log10_rate_constant_per_s": {"rev-vdW-DF2": [-15.5, -10.4, -6.9], "r²SCAN+rVV10": [-18.0, -12.5, -8.7], "optB88-vdW": [-15.6, -10.5, -6.9], "RPBE": [-14.4, -9.5, -6.1], "range": [3.6, 3.0, 2.6], "range_without_RPBE": [2.5, 2.1, 1.8]}}, "from_the_gas": {"about": "Of an ideal gas that is trapped at every collision, and then either leaves or takes this step, on 15 sites a nm².", "collisions_per_site_and_s_at_10_Pa": [14000.0, 13000.0, 12000.0], "log10_chance_per_collision": {"rev-vdW-DF2": [0.0, 0.0, 0.0], "r²SCAN+rVV10": [0.0, 0.0, 0.0], "optB88-vdW": [0.0, 0.0, 0.0], "RPBE": [0.0, 0.0, 0.0], "range": [0.0, 0.0, 0.0], "range_without_RPBE": [0.0, 0.0, 0.0]}}}, "in_rev-vdW-DF2": {"apart": {"O2*": "O to 1 Ir (×2)", "O*": "O to 2 Ir"}, "along_the_path": {"before": {"eV_against_the_top_on_the_structures_mesh": -0.01, "parting_O1–O2_Å": 1.44, "bonded": "O to 1 Ir (×2)"}, "top": {"eV_against_the_top_on_the_structures_mesh": 0.0, "parting_O1–O2_Å": 1.54, "bonded": "O to 1 Ir (×2)"}, "after": {"eV_against_the_top_on_the_structures_mesh": -1.23, "parting_O1–O2_Å": 3.22, "bonded": "O to 1 Ir (×2)"}}, "at_the_top": {"bonds_to_the_slab_Å": {"O1–Ir(s)": [1.88], "O2–Ir(s)": [1.88]}, "own_bonds_Å": {"O1–O2": 1.54}, "bader_charge_e": -0.78, "bader_charges_e": {"O1": -0.39, "O2": -0.39}, "work_function_eV": {"clean": 5.53, "with_it": 5.88}, "d_band_centre_of_the_bonded_atoms_when_clean_eV": -1.9, "largest_move_of_a_slab_atom_Å": 0.1, "wavenumbers_cm-1": "365i 91 244 284 573 594", "structure_Å": "O1 0.00 0.00 1.82; O2 1.19 -0.98 1.82; Ir(s) -0.76 0.02 0.10; Ir(s) 1.37 -1.72 0.10"}}, "doubts": ["Some of these results are doubtful; see the notes after them."], "notes_on_the_results": {"doubts": ["On PET-MAD the molecule broke as it landed in 7 of 40 tries, so it probably also has a faster way to split than this one."]}, "run_times": ["a search for a fragment's poses with the learned potential PET-MAD (74 atoms): 210 s on 16 vCPUs (AMD EPYC).", "a search for a step's saddles with the learned potential PET-MAD (74 atoms): 1,000 s on 16 vCPUs (Intel Xeon).", "rev-vdW-DF2 search for a saddle and its ends in our DFT code, with the learned potential PET-MAD choosing the steps (74 atoms): 525 s on 16 vCPUs (AMD EPYC).", "rev-vdW-DF2 relaxation of a slab in our DFT code (72 atoms): 37 s on 16 vCPUs (AMD EPYC).", "rev-vdW-DF2 single point on a slab in our DFT code, with a search for lower electronic states, 3 runs (72 to 74 atoms): 26 to 325 s each on 16 vCPUs (AMD EPYC).", "r²SCAN+rVV10 single point on a slab in our DFT code, with a search for lower electronic states, 2 runs (72 to 74 atoms): 165 to 501 s each on 16 vCPUs (AMD EPYC, Intel Xeon).", "optB88-vdW single point on a slab in our DFT code, with a search for lower electronic states, 2 runs (72 to 74 atoms): 40 to 70 s each on 16 vCPUs (AMD EPYC, Intel Xeon).", "RPBE single point on a slab in our DFT code, with a search for lower electronic states, 2 runs (72 to 74 atoms): 47 to 71 s each on 16 vCPUs (AMD EPYC, Intel Xeon).", "searches for saddles and their ends with a learned potential, and not DFT (74 atoms): 18 s on one shared H100.", "rev-vdW-DF2 force constants of an adsorbate by finite differences in our DFT code (74 atoms): 208 s on 16 vCPUs (AMD EPYC)."]}